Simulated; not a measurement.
{"formula": "BiAlTeCl4", "space_group": "I-4", "property": "Raman spectrum", "method": {"name": "harmonic modes at Γ, from force constants by displacements in r²SCAN+rVV10, and Born charges and Raman tensors by perturbation theory in r²SCAN, with Placzek's formula for a powder's areas at 532 nm and 300 K, off resonance", "program": "The DFT code, with our own scripts for the modes, their symmetries and their areas", "known_error": "In our tests on 40 insulators, half of 110 measured Raman lines were met within 1.4%, and nine in ten within 7%; the line of largest area was the one that is measured strongest in 8 of 10 crystals (whose spectra we took from memory), and no efficiency was set against a measured one."}, "notes": ["Strongest means of largest area. Widths aren't calculated, and a narrow line may stand taller.", "Only a few kinds of bond are examined in naming a mode's motion, so it may also stretch others.", "The vibrations are calculated without spin–orbit coupling, which can shift them with such heavy atoms.", "Stability away from Γ wasn't calculated.", "The remaining notes are on the crystal's structure and ground state.", "Without spin–orbit coupling, the gap in r²SCAN+rVV10 of a compound of Pb, Bi or Po can be far wider than the real one, as it is in PbTe and Bi₂Te₃.", "With spin–orbit coupling a gap in r²SCAN+rVV10 is usually too narrow, so it needn't be nearer the real one than the gap without."], "caution": "Some of these results are doubtful; see the notes after them.", "values": {"lines_allowed_by_symmetry": 61, "strongest_line_cm-1": 62, "strongest_line_percent_of_area": 15, "strongest_line_efficiency_1e-9_per_cm_per_sr": 600, "total_efficiency_1e-9_per_cm_per_sr": 4000, "lines": [{"frequency_cm-1": 28, "symmetry": "A", "area_percent_of_strongest": null, "kinetic_energy_and_motion": "Bi 49%, Cl 27%, Te 23%; turns Bi₄Te₄ groups"}, {"frequency_cm-1": 28, "symmetry": "E", "area_percent_of_strongest": null, "kinetic_energy_and_motion": "Bi 46%, Te 26%, Cl 26%; turns Bi₄Te₄ groups"}, {"frequency_cm-1": 30, "symmetry": "B", "area_percent_of_strongest": null, "kinetic_energy_and_motion": "Cl 78%; turns AlCl₄ groups"}, {"frequency_cm-1": 42, "symmetry": "E", "area_percent_of_strongest": null, "kinetic_energy_and_motion": "Cl 64%, Bi 23%"}, {"frequency_cm-1": 43, "symmetry": "A", "area_percent_of_strongest": null, "kinetic_energy_and_motion": "Cl 88%"}, {"frequency_cm-1": 48, "symmetry": "A", "area_percent_of_strongest": null, "kinetic_energy_and_motion": "Cl 80%; turns AlCl₄ groups"}, {"frequency_cm-1": 50, "symmetry": "B", "area_percent_of_strongest": null, "kinetic_energy_and_motion": "Cl 64%; shifts AlCl₄ groups"}, {"frequency_cm-1": 50, "symmetry": "E", "area_percent_of_strongest": 11, "kinetic_energy_and_motion": "Cl 71%, Bi 17%"}, {"frequency_cm-1": 53, "symmetry": "A", "area_percent_of_strongest": 28, "kinetic_energy_and_motion": "Bi 67%, Te 23%; bends Bi₄Te₄ groups"}, {"frequency_cm-1": 53, "symmetry": "B", "area_percent_of_strongest": 10, "kinetic_energy_and_motion": "Bi 63%, Te 25%; bends Bi₄Te₄ groups"}, {"frequency_cm-1": 55, "symmetry": "E", "area_percent_of_strongest": 42, "kinetic_energy_and_motion": "Cl 45%, Bi 32%, Te 19%"}, {"frequency_cm-1": 59, "symmetry": "A", "area_percent_of_strongest": 3, "kinetic_energy_and_motion": "Cl 74%; shifts AlCl₄ groups"}, {"frequency_cm-1": 60, "symmetry": "B", "area_percent_of_strongest": 10, "kinetic_energy_and_motion": "Cl 87%; turns AlCl₄ groups"}, {"frequency_cm-1": 62, "symmetry": "E", "area_percent_of_strongest": 100, "kinetic_energy_and_motion": "Cl 64%, Bi 23%"}, {"frequency_cm-1": 65, "symmetry": "B", "area_percent_of_strongest": 45, "kinetic_energy_and_motion": "Bi 55%, Cl 28%, Te 15%; bends Bi₄Te₄ groups"}, {"frequency_cm-1": 69, "symmetry": "B", "area_percent_of_strongest": 13, "kinetic_energy_and_motion": "Cl 75%"}, {"frequency_cm-1": 74, "symmetry": "A", "area_percent_of_strongest": 18, "kinetic_energy_and_motion": "Cl 57%, Bi 23%; shifts AlCl₄ groups"}, {"frequency_cm-1": 74, "symmetry": "E", "area_percent_of_strongest": 21, "kinetic_energy_and_motion": "Cl 78%; shifts AlCl₄ groups"}, {"frequency_cm-1": 76, "symmetry": "E", "area_percent_of_strongest": 14, "kinetic_energy_and_motion": "Cl 86%"}, {"frequency_cm-1": 84, "symmetry": "A", "area_percent_of_strongest": 6, "kinetic_energy_and_motion": "Bi 42%, Cl 40%; bends Bi₄Te₄ groups"}, {"frequency_cm-1": 89, "symmetry": "A", "area_percent_of_strongest": 1, "kinetic_energy_and_motion": "Cl 92%; turns AlCl₄ groups"}, {"frequency_cm-1": 89, "symmetry": "B", "area_percent_of_strongest": 12, "kinetic_energy_and_motion": "Cl 91%"}, {"frequency_cm-1": 94, "symmetry": "E", "area_percent_of_strongest": 5, "kinetic_energy_and_motion": "Cl 91%"}, {"frequency_cm-1": 100, "symmetry": "B", "area_percent_of_strongest": 1, "kinetic_energy_and_motion": "Cl 87%"}, {"frequency_cm-1": 100, "symmetry": "A", "area_percent_of_strongest": 3, "kinetic_energy_and_motion": "Cl 86%"}, {"frequency_cm-1": 120, "symmetry": "A", "area_percent_of_strongest": 55, "kinetic_energy_and_motion": "Te 70%, Bi 24%; stretches Bi–Te antisymmetrically"}, {"frequency_cm-1": 121, "symmetry": "E", "area_percent_of_strongest": 3, "kinetic_energy_and_motion": "Cl 42%, Te 36%, Bi 20%"}, {"frequency_cm-1": 123, "symmetry": "E", "area_percent_of_strongest": 6, "kinetic_energy_and_motion": "Cl 47%, Te 35%, Bi 16%"}, {"frequency_cm-1": 124, "symmetry": "B", "area_percent_of_strongest": 6, "kinetic_energy_and_motion": "Cl 54%, Te 31%"}, {"frequency_cm-1": 131, "symmetry": "A", "area_percent_of_strongest": 19, "kinetic_energy_and_motion": "Cl 72%, Te 18%; bends AlCl₄ groups"}, {"frequency_cm-1": 132, "symmetry": "B", "area_percent_of_strongest": 12, "kinetic_energy_and_motion": "Cl 46%, Te 39%"}, {"frequency_cm-1": 134, "symmetry": "A", "area_percent_of_strongest": 5, "kinetic_energy_and_motion": "Te 57%, Bi 22%, Cl 18%; stretches Bi–Te antisymmetrically"}, {"frequency_cm-1": 134, "symmetry": "B", "area_percent_of_strongest": 31, "kinetic_energy_and_motion": "Te 65%, Bi 25%; stretches Bi–Te antisymmetrically"}, {"frequency_cm-1": 138, "symmetry": "E", "area_percent_of_strongest": 4, "kinetic_energy_and_motion": "Cl 48%, Te 34%, Bi 16%"}, {"frequency_cm-1": 144, "symmetry": "E", "area_percent_of_strongest": 1, "kinetic_energy_and_motion": "Te 52%, Bi 25%, Cl 21%; stretches Bi–Te"}, {"frequency_cm-1": 144, "symmetry": "B", "area_percent_of_strongest": 7, "kinetic_energy_and_motion": "Cl 76%; bends AlCl₄ groups"}, {"frequency_cm-1": 149, "symmetry": "A", "area_percent_of_strongest": 16, "kinetic_energy_and_motion": "Cl 73%, Te 17%; bends AlCl₄ groups"}, {"frequency_cm-1": 150, "symmetry": "E", "area_percent_of_strongest": "<1", "kinetic_energy_and_motion": "Cl 41%, Te 36%, Bi 18%"}, {"frequency_cm-1": 153, "symmetry": "A", "area_percent_of_strongest": 76, "kinetic_energy_and_motion": "Te 52%, Cl 24%, Bi 22%; stretches Bi–Te symmetrically"}, {"frequency_cm-1": 153, "symmetry": "B", "area_percent_of_strongest": "<1", "kinetic_energy_and_motion": "Te 53%, Bi 31%, Cl 16%; stretches Bi–Te"}, {"frequency_cm-1": 164, "symmetry": "E", "area_percent_of_strongest": 1, "kinetic_energy_and_motion": "Cl 78%, Al 15%; bends AlCl₄ groups"}, {"frequency_cm-1": 166, "symmetry": "B", "area_percent_of_strongest": 2, "kinetic_energy_and_motion": "Cl 81%, Al 17%; bends AlCl₄ groups"}, {"frequency_cm-1": 169, "symmetry": "A", "area_percent_of_strongest": 7, "kinetic_energy_and_motion": "Cl 83%; bends AlCl₄ groups"}, {"frequency_cm-1": 173, "symmetry": "B", "area_percent_of_strongest": 2, "kinetic_energy_and_motion": "Cl 83%, Al 16%; bends AlCl₄ groups"}, {"frequency_cm-1": 174, "symmetry": "E", "area_percent_of_strongest": 3, "kinetic_energy_and_motion": "Cl 84%; bends AlCl₄ groups"}, {"frequency_cm-1": 181, "symmetry": "A", "area_percent_of_strongest": "<1", "kinetic_energy_and_motion": "Cl 83%; bends AlCl₄ groups"}, {"frequency_cm-1": 193, "symmetry": "B", "area_percent_of_strongest": "<1", "kinetic_energy_and_motion": "Cl 84%, Al 15%; bends AlCl₄ groups"}, {"frequency_cm-1": 194, "symmetry": "E", "area_percent_of_strongest": 3, "kinetic_energy_and_motion": "Cl 86%; bends AlCl₄ groups"}, {"frequency_cm-1": 198, "symmetry": "A", "area_percent_of_strongest": 2, "kinetic_energy_and_motion": "Cl 89%; bends AlCl₄ groups"}, {"frequency_cm-1": 344, "symmetry": "E", "area_percent_of_strongest": "<1", "kinetic_energy_and_motion": "Cl 100%; stretches Al–Cl symmetrically"}, {"frequency_cm-1": 346, "symmetry": "B", "area_percent_of_strongest": 3, "kinetic_energy_and_motion": "Cl 100%; stretches Al–Cl symmetrically"}, {"frequency_cm-1": 346, "symmetry": "A", "area_percent_of_strongest": 29, "kinetic_energy_and_motion": "Cl 100%; stretches Al–Cl symmetrically"}, {"frequency_cm-1": 451, "symmetry": "E", "area_percent_of_strongest": "<1", "kinetic_energy_and_motion": "Al 64%, Cl 36%; stretches Al–Cl antisymmetrically"}, {"frequency_cm-1": 452, "symmetry": "B", "area_percent_of_strongest": 2, "kinetic_energy_and_motion": "Al 63%, Cl 36%; stretches Al–Cl antisymmetrically"}, {"frequency_cm-1": 465, "symmetry": "A", "area_percent_of_strongest": 7, "kinetic_energy_and_motion": "Al 65%, Cl 35%; stretches Al–Cl antisymmetrically"}, {"frequency_cm-1": 473, "symmetry": "B", "area_percent_of_strongest": 2, "kinetic_energy_and_motion": "Al 67%, Cl 33%; stretches Al–Cl antisymmetrically"}, {"frequency_cm-1": 474, "symmetry": "E", "area_percent_of_strongest": 3, "kinetic_energy_and_motion": "Al 67%, Cl 32%; stretches Al–Cl antisymmetrically"}, {"frequency_cm-1": 474, "symmetry": "A", "area_percent_of_strongest": "<1", "kinetic_energy_and_motion": "Al 67%, Cl 33%; stretches Al–Cl antisymmetrically"}, {"frequency_cm-1": 511, "symmetry": "E", "area_percent_of_strongest": 3, "kinetic_energy_and_motion": "Al 67%, Cl 33%; stretches Al–Cl antisymmetrically"}, {"frequency_cm-1": 512, "symmetry": "A", "area_percent_of_strongest": 4, "kinetic_energy_and_motion": "Al 67%, Cl 33%; stretches Al–Cl antisymmetrically"}, {"frequency_cm-1": 519, "symmetry": "B", "area_percent_of_strongest": 8, "kinetic_energy_and_motion": "Al 68%, Cl 32%; stretches Al–Cl antisymmetrically"}], "optical_modes_by_where_symmetry_allows_them": {"Raman": "21A", "Raman and infrared": "20B + 20E"}, "mean_electronic_permittivity": 3.95}, "structure": {"cell": {"a": 12.208, "c": 11.465}, "sites": [["Bi", "8g", 0.0581, 0.1652, 0.1242], ["Al", "8g", 0.0728, 0.2997, 0.4576], ["Te", "8g", 0.0556, 0.1585, 0.8612], ["Cl", "8g", 0.0487, 0.1366, 0.3877], ["Cl", "8g", 0.0781, 0.6326, 0.5142], ["Cl", "8g", 0.112, 0.6477, 0.1848], ["Cl", "8g", 0.1845, 0.2947, 0.6028]], "relaxed_in": "r²SCAN+rVV10", "starting_structure": "a measured one from the Crystallography Open Database"}, "ground_state": {"method": "r²SCAN+rVV10", "program": "dft", "energy_above_hull_meV_per_atom": 10, "magnetic_order": "none"}, "notes_on_the_results": {"notes": ["Its lines under 50 cm⁻¹ aren't counted among the strongest, in the shares or in the efficiencies. They lie close to the laser's own line, and their areas go nearly as the inverse square of an unsure frequency. As calculated, and in percent of the strongest line above 50 cm⁻¹, those areas are 10 at 28, 38 at 28, 2 at 30, 6 at 42, 2 at 43, 2 at 48 and 5 at 50 cm⁻¹.", "The line at 153 cm⁻¹ is 76% as strong as the strongest, so the calculation's error could make them change places.", "For the three strongest lines above 50 cm⁻¹, the sites with at least 15% of the kinetic energy are: Cl3 (27%), Cl2 (23%) and Bi (23%) in the E line at 62 cm⁻¹; Te (52%) and Bi (22%) in the A line at 153 cm⁻¹; Te (70%) and Bi (24%) in the A line at 120 cm⁻¹. An element's sites are numbered in the structure's order.", "With a least direct gap of only 2.43 eV in r²SCAN+rVV10, the Raman strengths are rough, and in our test a gap of 1.2 eV gave ZnO the wrong strongest line. They grow fast as a gap narrows, so any error in the gap shows in them, and a laser of 2.33 eV that is near the real gap, or above it, gives other strengths, by resonance.", "Polar modes are given at their transverse frequencies, with only the Raman area that is scattered within about 15 cm⁻¹ of those. Their longitudinal and oblique waves scatter at other frequencies, up to 529 cm⁻¹, and are left out of the lines, the total and the shares."]}, "run_times": {"this_property": ["r²SCAN+rVV10 finite-difference Γ-point phonons with their ground state (28 atoms, 3×3×3 k-mesh): 7.5 min on 16 vCPUs (AMD EPYC).", "r²SCAN DFPT permittivity and Born charges with their ground state (28 atoms, 3×3×3 k-mesh, further k-points of its own for the field's response): 4 s on one H100 GPU.", "r²SCAN DFPT Raman tensors and χ⁽²⁾ with their ground state (28 atoms, 3×3×3 k-mesh, further k-points of its own for the field's response): 4.3 min on 16 vCPUs (AMD EPYC).", "Together these used 3.1 vCPU-hours and 4 s of an H100."]}}